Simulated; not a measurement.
{"formula": "Cr2SiO4", "space_group": "Fddd", "property": "surface energy and band edges", "of": {"face": "(0 0 1)", "termination": "2 O, with Cr2Si at 0.85 Å beneath it as cut"}, "method": {"name": "r²SCAN+U (U = 1 eV on Cr) on a slab, with HSE06 for the band edges that are marked so", "program": "dft", "known_error": "Magnets with a gap are untested, and on ten faces of other crystals ionisation energies were on average 0.8 eV too low in r²SCAN and 0.4 eV off in HSE06, and up to 1.7 and 1.1 too low. No slab in those tests had a U."}, "notes": ["The slab was started in the crystal's magnetic order, and no other was tried at the face.", "The band edges are the crystal's own, and leave out the face's states in the gap.", "The moments are sizes, for each element's outermost atoms, however deep those lie. Each is within a sphere whose radius is about 0.4 of its atom's shortest bond, so a change in that bond at the face changes the value by that alone.", "The cut breaks 14.5 Cr–O (2.00 Å) bonds per nm², for the two new faces together.", "The slab is bare and stoichiometric. A learned potential (PET-OMat) chose its cut and starting positions, from which r²SCAN+U relaxed it, with its middle held. A reconstruction may have been missed.", "The remaining notes are on the crystal's structure and ground state.", "In our tests on oxides, the gap in r²SCAN with a U missed measured ones by 0.5 eV on average, and was about as often too wide as too narrow.", "r²SCAN+U can choose the wrong magnetic order, or give one to a crystal that really has none."], "caution": "Some of these results are doubtful; see the notes after them.", "values": {"surface_energy_J_per_m2": 1.06, "ionisation_energy_eV": 5.67, "electron_affinity_eV": 2.97, "ionisation_energy_hse06_eV": 6.36, "electron_affinity_hse06_eV": 2.42, "gap_at_face_eV": 2.29, "empty_surface_states_below_conduction_bottom_eV": 0.41, "tensile_surface_stress_averaged_over_directions_N_per_m": 1.8, "outer_atoms_move_out_from_slab_middle_A": {"O": -0.1}, "moment_within_spheres_of_topmost_atoms_μB": {"Cr": 3.07}, "their_moment_within_spheres_in_the_crystal_μB": {"Cr": 2.99}}, "structure": {"origin_choice": 2, "cell": {"a": 5.686, "b": 9.687, "c": 11.179}, "sites": [["Cr", "16f", 0.125, 0.4827, 0.125], ["Si", "8a", 0.125, 0.125, 0.125], ["O", "32h", 0.0434, 0.2706, 0.4509]], "relaxed_in": "r²SCAN+U (U = 1 eV on Cr)", "starting_structure": "a measured one from the Crystallography Open Database", "slab": {"atoms": 42, "thickness_A": 16.8, "surface_cell": {"a": 5.69, "b": 5.62, "gamma": 120.4}}}, "ground_state": {"method": "r²SCAN+U", "program": "dft", "energy_above_hull_meV_per_atom": 90, "magnetic_order": "antiferromagnetic"}, "notes_on_the_results": {"notes": ["In HSE06 the crystal and the slab may have their open shells in different states, so its band edges are less sure.", "In the slab's middle, the orbitals that have a U started from the crystal's own filling. Near its faces they went on from a thinner slab's, which had started from that too. The free atoms were slightly shaken. Some or all of the outer Cr ions ended in another filling than the crystal's. The outer ions' other fillings weren't searched, and one may lie lower.", "The remaining notes are on the crystal's structure and ground state.", "The lowest calculated mixture of competing phases rests on the fitted energy of Cr, with which that metal's compounds are usually off by 0.1 eV for each of its atoms, and seldom by over 0.3. Alloys and other metal-rich compounds of Cr are left out in r²SCAN+U, and one of them might lower the mixture."]}, "run_times": {"this_property": ["The learned potential PET-OMat, first guess at the structure, which DFT may not use (14 atoms): 14 s on 4 vCPUs (AMD EPYC).", "The learned potential PET-OMat, screening and relaxations of candidate slabs, 4 runs: from 55 s (at most 96 atoms, 1 face) to 5.0 min (at most 96 atoms, 12 faces) on 16 vCPUs (Intel Xeon), summing to 12 min.", "r²SCAN+U relaxation in a fixed cell, 9 runs (spin-polarised): from 17 s (14 atoms, 80 k-points, 5 steps) to 1.8 min (70 atoms, 9 k-points, cell with vacuum, 6 steps) on 16 vCPUs (AMD EPYC), summing to 8.1 min.", "r²SCAN+U single point, 3 runs (14 atoms, spin-polarised): from 19 s (80 k-points) to 29 s (96 k-points) on 4 vCPUs (AMD EPYC), summing to 68 s.", "r²SCAN+U single point, 9 runs (spin-polarised, cell with vacuum): from 13 s (28 atoms, 9 k-points) to 2.6 min (70 atoms, 16 k-points) on 16 vCPUs, summing to 7.3 min.", "r²SCAN+U single point with band energies, 3 runs (16 k-points, spin-polarised, cell with vacuum): from 97 s (42 atoms, bands at 38 k-points) to 2.9 min (70 atoms, bands at 29 k-points) on 16 vCPUs (AMD EPYC), summing to 7.3 min.", "r²SCAN+U single point with band energies (14 atoms, 45 k-points, bands at 1 k-point, spin-polarised): 11 s on 4 vCPUs (AMD EPYC).", "HSE06 single point with band energies (14 atoms, 45 k-points, bands at 2 k-points, spin-polarised): 26 s on 16 vCPUs (AMD EPYC).", "HSE06 single point, 3 runs (spin-polarised, cell with vacuum): from 12 min (28 atoms, 9 k-points) to 29 min (42 atoms, 6 k-points) on 16 vCPUs (AMD EPYC), summing to 63 min.", "Together these used 26 vCPU-hours.", "These runs were for 3 cuts of its faces together."]}}